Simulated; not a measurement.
{"formula": "Y2Pt3InSi4", "space_group": "P-4m2", "property": "electric field gradients and quadrupole couplings", "method": {"name": "r²SCAN", "program": "dft", "known_error": "These runs use's own PAW data, which differ from the ground state's."}, "notes": ["The gradients are for atoms at rest. Vzz is the tensor's principal value of largest size. A coupling is the size of eQVzz/h, for the isotope's tabulated quadrupole moment Q (Stone, IAEA, INDC(NDS)-0833, 2021). A site's number counts its element's sites in the structure's order.", "Spin–orbit coupling is left out, which can move the gradients at and beside Pt and In. In our tests it moved some heavy elements' by next to nothing, and Bi's in Bi₂Se₃ by over half."], "caution": "Some of these results are doubtful; see the notes after them.", "values": {"sites": {"Y": {"Vzz_1e21_V_per_m2": 4.3, "asymmetry": 0.14}, "Pt1": {"Vzz_1e21_V_per_m2": -13.8, "asymmetry": 0.0, "Vzz_axis": "along c"}, "Pt2": {"Vzz_1e21_V_per_m2": 3.16, "asymmetry": 0.92, "Vzz_axis": "at right angles to c"}, "In": {"Vzz_1e21_V_per_m2": -8.26, "asymmetry": 0.0, "isotope": "115In", "quadrupole_coupling_size_MHz": 154, "highest_NQR_line_MHz": 25.7}, "Si1": {"Vzz_1e21_V_per_m2": -2.3, "asymmetry": 0.0}, "Si2": {"Vzz_1e21_V_per_m2": -2.44, "asymmetry": 0.0}, "Si3": {"Vzz_1e21_V_per_m2": -1.08, "asymmetry": 0.15}}}, "structure": {"cell": {"a": 4.156, "c": 10.376}, "sites": [["Y", "2g", 0, 0.5, 0.2607], ["Pt", "1a", 0, 0, 0], ["Pt", "2g", 0, 0.5, 0.6195], ["In", "1b", 0.5, 0.5, 0], ["Si", "1c", 0.5, 0.5, 0.5], ["Si", "1d", 0, 0, 0.5], ["Si", "2g", 0, 0.5, 0.8464]], "relaxed_in": "r²SCAN", "starting_structure": "a calculated one from the Alexandria database"}, "ground_state": {"method": "r²SCAN", "program": "dft", "energy_above_hull_meV_per_atom": 53, "magnetic_order": "none"}, "notes_on_the_results": {"notes": ["By Löwdin's projections in the DFT code, Pt1's d orbitals hold 9.04 electrons, and dxy + dx²−y² − (dxz + dyz)/2 − dz² is +0.06, with z along the axis of Vzz; Pt2's d orbitals hold 8.92 electrons, and dxy + dx²−y² − (dxz + dyz)/2 − dz² is +0.01, with z along the axis of Vzz. These counts move charge from anions to cations, so they compare only between sites with like neighbours, and to about 0.03 electron. A positive imbalance makes Vzz more positive, but uneven p orbitals, which aren't counted, often outweigh it.", "The gradient at Pt1 and Pt2 is what is left of large parts that cancel.", "At Y, In, Si1, Si2 and Si3, a coarser mesh of k-points may change the gradient by up to a quarter, or by 0.04 × 10²¹ V/m² where it is small.", "We haven't compared a gradient at Pt1 and Pt2 with measurement, so the known error doesn't cover it.", "Where the asymmetry is near 1, Vzz's sign and axis say little."]}, "run_times": {"this_property": ["r²SCAN single point with electric field gradients (10 atoms, 2,250 k-points): 2.9 min on 4 vCPUs (Intel Xeon).", "r²SCAN single point with electric field gradients on a coarser k-mesh as a check (10 atoms, 1,014 k-points): 68 s on 4 vCPUs (Intel Xeon).", "r²SCAN single point (10 atoms, 486 k-points): 32 s on 4 vCPUs (AMD EPYC).", "Together these used 18 vCPU-minutes."]}}